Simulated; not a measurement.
{"formula": "C8H18N2O4", "space_group": "P-1", "property": "spin–orbit splittings at the band edges", "method": {"name": "r²SCAN with spin–orbit coupling", "program": "dft", "known_error": "In our tests on 11 semiconductors with no atom heavier than tellurium, r²SCAN's split-off energies were typically 5% under the measured ones (in Carrier and Wei, arXiv:cond-mat/0403409), while its gaps are usually too narrow, and its spin splittings have had only one test against measurement (Sakano et al., arXiv:1205.3005)."}, "notes": ["The bands, and so the gap, were made self-consistent with spin–orbit coupling, with no atom moved.", "The crystal has an inversion, which with time reversal keeps every level twofold, so no band's spins are split.", "Coordinates of k are in the reciprocal axes of the conventional cell.", "The remaining notes are on the crystal's structure and ground state.", "In a crystal of molecules, the gap in r²SCAN+rVV10 was typically 35 to 45% narrower than by G₀W₀ in our tests."], "values": {"r²SCAN_gap_without_the_coupling_eV": 5.47, "r²SCAN_gap_with_the_coupling_eV": 5.47, "valence_top_at": "zone-boundary point k = (0.5, 0, −0.5)", "conduction_bottom_at": "near k = (0.17, 0, 0.38)", "valence_spin_splitting_meV": 0, "valence_spin_splitting_coefficient_α_eV_Å": 0, "conduction_spin_splitting_meV": 0, "conduction_spin_splitting_coefficient_α_eV_Å": 0}, "structure": {"cell": {"a": 5.706, "b": 6.73, "c": 7.316, "alpha": 117.12, "beta": 99.74, "gamma": 91.49}, "sites": [["C", "2i", 0.0288, 0.1486, 0.3261], ["C", "2i", 0.108, 0.7174, 0.5053], ["C", "2i", 0.4241, 0.3274, 0.0493], ["C", "2i", 0.4658, 0.7259, 0.1397], ["H", "2i", 0.031, -0.0199, 0.3134], ["H", "2i", 0.0598, 0.8676, 0.825], ["H", "2i", 0.2135, 0.224, 0.3647], ["H", "2i", 0.2296, 0.3201, 0.0107], ["H", "2i", 0.2711, 0.7185, 0.1002], ["H", "2i", 0.2946, 0.4278, 0.7343], ["H", "2i", 0.4379, 0.602, 0.3492], ["H", "2i", 0.4712, 0.2134, 0.1143], ["H", "2i", 0.4617, 0.1067, 0.7338], ["O", "2i", 0.0031, 0.3871, 0.6833], ["O", "2i", 0.3312, 0.7236, 0.561], ["N", "2i", 0.483, 0.4415, 0.7839]], "relaxed_in": "r²SCAN+rVV10", "starting_structure": "a measured one from the Crystallography Open Database"}, "ground_state": {"method": "r²SCAN+rVV10", "program": "dft", "energy_above_hull_meV_per_atom": 93, "magnetic_order": "none"}, "notes_on_the_results": {"notes": ["Without the coupling, neither edge is a threefold level that lies clear of the other bands, so no split-off energy is given.", "The remaining notes are on the crystal's structure and ground state.", "Its volume ends 6% smaller than in the measured structure from which it began. The calculation leaves out thermal and zero-point expansion."]}, "run_times": {"this_property": ["r²SCAN single point (32 atoms, 36 k-points): 7 s on 4 vCPUs (AMD EPYC).", "r²SCAN single point (32 atoms, 180 k-points): 12 s on 16 vCPUs (AMD EPYC).", "r²SCAN single point with band energies, 3 runs (32 atoms, 36 k-points): from 6 s (bands at 38 k-points) to 11 s (bands at 156 k-points) on 16 vCPUs (AMD EPYC), summing to 23 s.", "r²SCAN+SOC single point with band energies (32 atoms, 36 k-points, with a search for the band edges over many further k-points): 12 s on 16 vCPUs (AMD EPYC).", "Together these used 13 vCPU-minutes."]}}